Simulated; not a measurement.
{"material": "amorphous Nb₀.₇Al₀.₃O₂.₂ on GaP", "family": "amorphous insulators on silicon, germanium and other cubic channels", "design": {"channel": "GaP", "host": "Nb", "guest": "Al", "share": 0.3, "nitrogen": 0}, "what": "one periodic stack of amorphous Nb₀.₇Al₀.₃O₂.₂ and GaP(001), with two interfaces", "formula": "Al12Ga48Nb28O100P40", "method": "A stack is periodic, with two abrupt interfaces on GaP(001), and has no native oxide, interlayer, hydrogen or fixed charge. Both of the channel's faces end in Ga. The insulator has just enough extra anions to take the electrons of the faces' cut bonds. The insulator was melted and quenched between the faces by the learned potential PET-MAD, with every mass set to 25 u, under restraints that keep the channel whole, its back bonds free of anions, the anions apart and the film unpolarised. Then r²SCAN relaxed it for up to about eight steps at one k-point, with the channel's inner planes held, and lined up the two sides by the potentials at their atoms. The insulator's edges are medians over 6 cells of the glass alone, which PET-MAD quenched and r²SCAN relaxed. They are from PBE0 with 1/ε∞ of exact exchange, in one snapshot of PET-MAD's zero-point and 300 K vibrations. The channel's edges are HSE06's at r²SCAN's lattice, with the valence edge raised as spin–orbit coupling raises r²SCAN's. The code is our DFT code, but for the channel's lattice and spin–orbit shift and the glass's ε∞, which are VASP's.", "check_against_measurements": {"summary": "This method failed its check, against internal photoemission from one group on 12 channels and photoemission from seven groups on silicon. Between channels, a change in the insulator's conduction edge over the channel's valence edge was 0.68 eV off (root mean square), where 0.5 was allowed and predicting no change gives 0.70. A change of insulator was 0.69 eV off for electrons, against 0.64, and 0.87 for holes, against 0.92. Without silica, both were about twice as far off as predicting no change. Against internal photoemission, the conduction edges of insulators other than silica lay 0.5 eV too low on silicon, on average, and 0.5 eV too high on germanium. Barriers for holes were 0.7 eV too high on average, and Al₂O₃'s and HfO₂'s on silicon 0.9 to 2.3 eV too high. Nine of the alloy channels weren't compared, SiGe among them. The channel's gap, which the barrier for electrons subtracts, is unchecked, as are the density, the permittivity and the bonds.", "properties": {}}, "caveats": ["The potential feels no long-range field, and it sets where the ions near the interface end up, and so the interface's dipole. Melting eight pairs again in r²SCAN moved their mean barriers by up to 0.7 eV, and the standard errors leave that out.", "A stack has a gap if r²SCAN gives it over 0.3 eV at its one k-point. The others are averaged in, and the mean is unsound if they are the majority.", "By our own rule, a cell is partly crystallised if its cations' strongest Bragg peak is over half a perfect crystal's. Glassy ones have 0.15 to 0.4 of it, and some lie between.", "The hybrid's gaps of these glasses can miss those of real films by about 2 eV either way. Silica's is 9.9 eV against a measured 8.9 (Afanas'ev and Stesmans, 2000)."], "this_stack": {"electron_barrier_ev": -0.21, "hole_barrier_ev": 3.77, "r2scan_gap_at_one_k_point_ev": 0.76}, "mean_of_all_stacks": {"electron_barrier_ev": 0.518, "hole_barrier_ev": 3.042, "percent_with_a_gap": 100.0}, "partly_crystallised": false, "strongest_bragg_peak_of_the_cations": 0.174, "mean_atom_of_the_channel_faces": {"bonds_to_insulator_anions": 2.062, "bonds_to_insulator_cations": 0.125, "bonds_along_the_face": 0.0, "share_with_under_four_bonds": 0.062}, "largest_force_left_ev_angstrom": 0.139, "quench_ps": 13.8, "structure_from_learned_potential": {"lattice_angstrom": [[10.9, 0.0, 0.0], [0.0, 10.9, 0.0], [0.0, 0.0, 35.288]], "sites_fractional": [["Ga", 0.0068, 0.0046, 0.3831], ["Ga", 0.2092, 0.2187, 0.379], ["Ga", 0.0122, 0.5443, 0.3814], ["Ga", 0.2607, 0.7531, 0.3749], ["Ga", 0.4604, 0.9625, 0.3903], ["Ga", 0.7798, 0.2498, 0.3915], ["Ga", 0.4731, 0.4767, 0.3822], ["Ga", 0.7904, 0.7979, 0.3865], ["P", 0.1146, 0.3818, 0.3479], ["P", 0.374, 0.121, 0.3501], ["P", 0.1245, 0.8759, 0.3435], ["P", 0.3822, 0.6175, 0.3416], ["P", 0.6307, 0.3659, 0.3527], ["P", 0.8776, 0.1298, 0.3461], ["P", 0.6242, 0.8824, 0.3509], ["P", 0.8705, 0.6422, 0.3451], ["Ga", 0.9975, 0.2523, 0.3079], ["Ga", 0.2524, 0.0014, 0.3081], ["Ga", 0.0018, 0.7532, 0.3062], ["Ga", 0.2472, 0.4963, 0.3075], ["Ga", 0.5021, 0.2468, 0.3108], ["Ga", 0.7468, 0.0036, 0.3102], ["Ga", 0.5098, 0.7545, 0.3091], ["Ga", 0.7473, 0.4994, 0.3105], ["P", 0.125, 0.125, 0.2703], ["P", 0.375, 0.375, 0.2703], ["P", 0.125, 0.625, 0.2703], ["P", 0.375, 0.875, 0.2703], ["P", 0.625, 0.125, 0.2703], ["P", 0.875, 0.375, 0.2703], ["P", 0.625, 0.625, 0.2703], ["P", 0.875, 0.875, 0.2703], ["Ga", 0.0, 0.0, 0.2317], ["Ga", 0.25, 0.25, 0.2317], ["Ga", 0.0, 0.5, 0.2317], ["Ga", 0.25, 0.75, 0.2317], ["Ga", 0.5, 0.0, 0.2317], ["Ga", 0.75, 0.25, 0.2317], ["Ga", 0.5, 0.5, 0.2317], ["Ga", 0.75, 0.75, 0.2317], ["P", 0.125, 0.375, 0.1931], ["P", 0.375, 0.125, 0.1931], ["P", 0.125, 0.875, 0.1931], ["P", 0.375, 0.625, 0.1931], ["P", 0.625, 0.375, 0.1931], ["P", 0.875, 0.125, 0.1931], ["P", 0.625, 0.875, 0.1931], ["P", 0.875, 0.625, 0.1931], ["Ga", 0.0, 0.25, 0.1544], ["Ga", 0.25, 0.0, 0.1544], ["Ga", 0.0, 0.75, 0.1544], ["Ga", 0.25, 0.5, 0.1544], ["Ga", 0.5, 0.25, 0.1544], ["Ga", 0.75, 0.0, 0.1544], ["Ga", 0.5, 0.75, 0.1544], ["Ga", 0.75, 0.5, 0.1544], ["P", 0.125, 0.125, 0.1158], ["P", 0.375, 0.375, 0.1158], ["P", 0.125, 0.625, 0.1158], ["P", 0.375, 0.875, 0.1158], ["P", 0.625, 0.125, 0.1158], ["P", 0.875, 0.375, 0.1158], ["P", 0.625, 0.625, 0.1158], ["P", 0.875, 0.875, 0.1158], ["Ga", 0.9943, 0.0039, 0.0762], ["Ga", 0.2473, 0.2521, 0.0754], ["Ga", 0.0056, 0.4893, 0.0758], ["Ga", 0.2483, 0.7486, 0.0777], ["Ga", 0.5016, 0.0019, 0.0769], ["Ga", 0.7549, 0.2467, 0.0745], ["Ga", 0.4994, 0.5046, 0.0773], ["Ga", 0.7462, 0.7522, 0.0767], ["P", 0.1218, 0.3668, 0.032], ["P", 0.3781, 0.1274, 0.0393], ["P", 0.1203, 0.8729, 0.0407], ["P", 0.3744, 0.6306, 0.0397], ["P", 0.6253, 0.3779, 0.039], ["P", 0.8752, 0.1198, 0.0316], ["P", 0.6214, 0.878, 0.0382], ["P", 0.875, 0.6164, 0.0411], ["Ga", 0.0363, 0.1977, 0.9888], ["Ga", 0.2499, 0.9976, 0.004], ["Ga", 0.9839, 0.7538, 0.0049], ["Ga", 0.2767, 0.4862, 0.001], ["Ga", 0.4785, 0.2779, 0.0017], ["Ga", 0.759, 0.9693, 0.9934], ["Ga", 0.485, 0.7661, 0.9984], ["Ga", 0.7264, 0.5248, 0.0022], ["O", 0.304, 0.6379, 0.4714], ["Nb", 0.4374, 0.529, 0.7337], ["Nb", 0.2794, 0.3999, 0.569], ["Nb", 0.214, 0.7492, 0.7792], ["O", 0.3179, 0.0396, 0.702], ["O", 0.7604, 0.7069, 0.8055], ["O", 0.3163, 0.5686, 0.8817], ["O", 0.9834, 0.3122, 0.863], ["Nb", 0.6515, 0.6515, 0.9326], ["Nb", 0.4124, 0.6338, 0.5148], ["O", 0.8754, 0.3341, 0.4265], ["O", 0.9564, 0.2615, 0.722], ["O", 0.7428, 0.1792, 0.6864], ["O", 0.4112, 0.7191, 0.5593], ["O", 0.2519, 0.8019, 0.9092], ["Al", 0.6764, 0.9195, 0.7398], ["O", 0.4708, 0.7367, 0.6338], ["O", 0.2658, 0.8855, 0.5875], ["O", 0.5749, 0.5619, 0.8965], ["O", 0.5907, 0.9625, 0.699], ["O", 0.8501, 0.5423, 0.583], ["O", 0.8372, 0.8157, 0.9818], ["O", 0.4493, 0.0034, 0.6296], ["O", 0.6015, 0.6348, 0.9872], ["O", 0.4003, 0.3822, 0.7458], ["O", 0.1088, 0.3943, 0.5888], ["Nb", 0.7506, 0.398, 0.5936], ["O", 0.3307, 0.6326, 0.7639], ["O", 0.8802, 0.275, 0.5917], ["Al", 0.3794, 0.8681, 0.9314], ["O", 0.2051, 0.7797, 0.8305], ["O", 0.4156, 0.016, 0.9112], ["Al", 0.1882, 0.6266, 0.6838], ["O", 0.1789, 0.7598, 0.7123], ["Nb", 0.8891, 0.7505, 0.7764], ["O", 0.8499, 0.204, 0.7998], ["Al", 0.7099, 0.194, 0.7753], ["O", 0.1542, 0.9226, 0.6565], ["O", 0.5425, 0.7257, 0.4904], ["O", 0.884, 0.0047, 0.9518], ["O", 0.941, 0.594, 0.5059], ["O", 0.9483, 0.3407, 0.5107], ["O", 0.3363, 0.1958, 0.8314], ["O", 0.5282, 0.5545, 0.4251], ["O", 0.5541, 0.4878, 0.6862], ["O", 0.8234, 0.8445, 0.7382], ["Nb", 0.472, 0.0626, 0.6794], ["Nb", 0.9451, 0.4621, 0.7257], ["O", 0.5112, 0.4954, 0.5078], ["O", 0.1519, 0.6816, 0.6381], ["O", 0.9821, 0.238, 0.9365], ["Nb", 0.3056, 0.1331, 0.8793], ["O", 0.3435, 0.5809, 0.6864], ["O", 0.5915, 0.2408, 0.8044], ["O", 0.6802, 0.3312, 0.747], ["O", 0.0804, 0.5176, 0.6998], ["Al", 0.0696, 0.3366, 0.9051], ["O", 0.936, 0.1048, 0.6557], ["Al", 0.5383, 0.3439, 0.5252], ["O", 0.5491, 0.2386, 0.4886], ["O", 0.6075, 0.5339, 0.6084], ["O", 0.7447, 0.493, 0.4732], ["O", 0.489, 0.2085, 0.8833], ["Nb", 0.9136, 0.4464, 0.4643], ["Nb", 0.0352, 0.287, 0.5529], ["O", 0.3552, 0.4767, 0.6146], ["O", 0.6771, 0.3554, 0.5497], ["Nb", 0.8942, 0.1186, 0.7084], ["Al", 0.7066, 0.9288, 0.5457], ["Nb", 0.9032, 0.3502, 0.8185], ["Al", 0.8968, 0.1136, 0.9153], ["O", 0.1666, 0.62, 0.4002], ["O", 0.7219, 0.7231, 0.4288], ["O", 0.7683, 0.0345, 0.5792], ["Al", 0.6138, 0.4158, 0.7941], ["O", 0.1528, 0.0902, 0.9736], ["O", 0.9692, 0.9123, 0.6074], ["O", 0.7625, 0.5325, 0.9507], ["O", 0.1937, 0.2795, 0.534], ["O", 0.6699, 0.3277, 0.6341], ["Al", 0.5962, 0.7077, 0.7955], ["O", 0.5066, 0.7682, 0.9408], ["O", 0.2094, 0.2518, 0.9003], ["O", 0.4959, 0.0207, 0.4381], ["O", 0.1161, 0.4311, 0.4586], ["O", 0.7513, 0.0658, 0.7481], ["O", 0.5098, 0.2252, 0.6839], ["Al", 0.4627, 0.5657, 0.8599], ["Nb", 0.0767, 0.8814, 0.8549], ["Nb", 0.1778, 0.9351, 0.71], ["O", 0.9621, 0.9818, 0.8887], ["O", 0.7574, 0.4358, 0.818], ["O", 0.2335, 0.9112, 0.7628], ["Nb", 0.4793, 0.5601, 0.64], ["O", 0.1129, 0.1164, 0.4042], ["O", 0.9751, 0.8718, 0.8117], ["Nb", 0.196, 0.6303, 0.9139], ["O", 0.5803, 0.8332, 0.7662], ["O", 0.901, 0.9012, 0.4057], ["O", 0.0584, 0.7315, 0.5671], ["O", 0.1932, 0.0151, 0.8616], ["Nb", 0.6136, 0.0991, 0.466], ["O", 0.3622, 0.8386, 0.4039], ["O", 0.2768, 0.5265, 0.5364], ["O", 0.3356, 0.4096, 0.41], ["O", 0.0215, 0.7541, 0.8854], ["O", 0.5725, 0.23, 0.96], ["O", 0.8191, 0.4267, 0.6884], ["O", 0.0259, 0.0047, 0.7218], ["O", 0.6896, 0.9987, 0.5016], ["O", 0.4225, 0.3145, 0.5577], ["Nb", 0.2373, 0.5189, 0.4386], ["O", 0.0846, 0.4943, 0.9088], ["Nb", 0.4379, 0.8579, 0.5971], ["O", 0.2481, 0.5941, 0.9609], ["Nb", 0.6366, 0.6199, 0.4584], ["O", 0.7114, 0.1481, 0.4268], ["O", 0.0299, 0.1148, 0.5656], ["O", 0.7452, 0.1468, 0.9007], ["Nb", 0.1241, 0.8241, 0.6115], ["O", 0.7725, 0.7654, 0.9101], ["O", 0.6394, 0.9891, 0.9541], ["O", 0.7949, 0.7932, 0.5429], ["O", 0.0599, 0.6814, 0.7743], ["O", 0.8681, 0.6, 0.7427], ["Al", 0.4774, 0.2709, 0.8379], ["Nb", 0.591, 0.1178, 0.9236], ["O", 0.3568, 0.8875, 0.9807], ["Nb", 0.9115, 0.0747, 0.6028], ["O", 0.9465, 0.5663, 0.4284], ["Nb", 0.915, 0.8399, 0.9288], ["O", 0.5605, 0.9054, 0.5655], ["O", 0.3724, 0.3756, 0.9782], ["O", 0.9933, 0.4155, 0.7777], ["O", 0.4943, 0.4304, 0.8312], ["Nb", 0.6698, 0.332, 0.69], ["O", 0.0357, 0.7429, 0.9543], ["Nb", 0.9096, 0.668, 0.5503], ["O", 0.4979, 0.6895, 0.8321], ["O", 0.5787, 0.5585, 0.7681]]}, "structure_after_r2scan": {"lattice_angstrom": [[10.9, 0.0, 0.0], [0.0, 10.9, 0.0], [0.0, 0.0, 35.288]], "sites_fractional": [["Ga", 0.0074, 0.0054, 0.3847], ["Ga", 0.2069, 0.2119, 0.3797], ["Ga", 0.0155, 0.545, 0.3818], ["Ga", 0.2616, 0.7552, 0.376], ["Ga", 0.4612, 0.9594, 0.3916], ["Ga", 0.7789, 0.2516, 0.3914], ["Ga", 0.4805, 0.4842, 0.3836], ["Ga", 0.7941, 0.8005, 0.3879], ["P", 0.1182, 0.3811, 0.3491], ["P", 0.3752, 0.1195, 0.3513], ["P", 0.1242, 0.8766, 0.3445], ["P", 0.3838, 0.62, 0.3426], ["P", 0.6308, 0.3671, 0.3531], ["P", 0.8786, 0.1298, 0.3468], ["P", 0.6254, 0.8815, 0.3522], ["P", 0.8707, 0.6425, 0.3464], ["Ga", 0.9986, 0.2528, 0.3081], ["Ga", 0.2524, 0.0012, 0.3082], ["Ga", 0.0017, 0.7532, 0.3065], ["Ga", 0.2493, 0.4975, 0.3078], ["Ga", 0.5017, 0.247, 0.3108], ["Ga", 0.7471, 0.0031, 0.3102], ["Ga", 0.5107, 0.7558, 0.309], ["Ga", 0.7479, 0.4998, 0.3104], ["P", 0.125, 0.125, 0.2703], ["P", 0.375, 0.375, 0.2703], ["P", 0.125, 0.625, 0.2703], ["P", 0.375, 0.875, 0.2703], ["P", 0.625, 0.125, 0.2703], ["P", 0.875, 0.375, 0.2703], ["P", 0.625, 0.625, 0.2703], ["P", 0.875, 0.875, 0.2703], ["Ga", 0.0, 0.0, 0.2317], ["Ga", 0.25, 0.25, 0.2317], ["Ga", 0.0, 0.5, 0.2317], ["Ga", 0.25, 0.75, 0.2317], ["Ga", 0.5, 0.0, 0.2317], ["Ga", 0.75, 0.25, 0.2317], ["Ga", 0.5, 0.5, 0.2317], ["Ga", 0.75, 0.75, 0.2317], ["P", 0.125, 0.375, 0.1931], ["P", 0.375, 0.125, 0.1931], ["P", 0.125, 0.875, 0.1931], ["P", 0.375, 0.625, 0.1931], ["P", 0.625, 0.375, 0.1931], ["P", 0.875, 0.125, 0.1931], ["P", 0.625, 0.875, 0.1931], ["P", 0.875, 0.625, 0.1931], ["Ga", 0.0, 0.25, 0.1544], ["Ga", 0.25, 0.0, 0.1544], ["Ga", 0.0, 0.75, 0.1544], ["Ga", 0.25, 0.5, 0.1544], ["Ga", 0.5, 0.25, 0.1544], ["Ga", 0.75, 0.0, 0.1544], ["Ga", 0.5, 0.75, 0.1544], ["Ga", 0.75, 0.5, 0.1544], ["P", 0.125, 0.125, 0.1158], ["P", 0.375, 0.375, 0.1158], ["P", 0.125, 0.625, 0.1158], ["P", 0.375, 0.875, 0.1158], ["P", 0.625, 0.125, 0.1158], ["P", 0.875, 0.375, 0.1158], ["P", 0.625, 0.625, 0.1158], ["P", 0.875, 0.875, 0.1158], ["Ga", 0.9948, 0.0038, 0.0767], ["Ga", 0.2482, 0.2516, 0.0752], ["Ga", 0.0061, 0.4882, 0.0764], ["Ga", 0.2486, 0.7486, 0.0786], ["Ga", 0.5022, 0.0013, 0.0773], ["Ga", 0.7549, 0.2464, 0.075], ["Ga", 0.5002, 0.5031, 0.0776], ["Ga", 0.7463, 0.7513, 0.0772], ["P", 0.1222, 0.3682, 0.0318], ["P", 0.3801, 0.1265, 0.0391], ["P", 0.121, 0.8722, 0.0417], ["P", 0.3751, 0.6309, 0.0406], ["P", 0.6254, 0.3768, 0.0392], ["P", 0.8739, 0.1188, 0.0325], ["P", 0.6202, 0.8754, 0.0385], ["P", 0.8729, 0.613, 0.0422], ["Ga", 0.0366, 0.1973, 0.9918], ["Ga", 0.2502, 0.9958, 0.0051], ["Ga", 0.9856, 0.7493, 0.0077], ["Ga", 0.2786, 0.4887, 0.0016], ["Ga", 0.4794, 0.2773, 0.0016], ["Ga", 0.761, 0.9646, 0.9948], ["Ga", 0.4815, 0.7657, 0.9983], ["Ga", 0.7236, 0.5262, 0.003], ["O", 0.3099, 0.6339, 0.4739], ["Nb", 0.4499, 0.5313, 0.7352], ["Nb", 0.2853, 0.3931, 0.5711], ["Nb", 0.2261, 0.7501, 0.7801], ["O", 0.3463, 0.0309, 0.7044], ["O", 0.775, 0.71, 0.8094], ["O", 0.3117, 0.5791, 0.8826], ["O", 0.9917, 0.3249, 0.8652], ["Nb", 0.647, 0.6496, 0.9326], ["Nb", 0.4216, 0.6266, 0.5157], ["O", 0.8756, 0.3345, 0.4277], ["O", 0.965, 0.2641, 0.724], ["O", 0.756, 0.1837, 0.6898], ["O", 0.4212, 0.7078, 0.5618], ["O", 0.2415, 0.8159, 0.9073], ["Al", 0.6953, 0.9225, 0.7428], ["O", 0.482, 0.7326, 0.6358], ["O", 0.2801, 0.8836, 0.5891], ["O", 0.5683, 0.5544, 0.8984], ["O", 0.6151, 0.9613, 0.7003], ["O", 0.8577, 0.5376, 0.5833], ["O", 0.8392, 0.8084, 0.9835], ["O", 0.4712, 0.9934, 0.6306], ["O", 0.5997, 0.6371, 0.9873], ["O", 0.4159, 0.3861, 0.75], ["O", 0.1144, 0.3824, 0.5903], ["Nb", 0.7609, 0.3928, 0.5933], ["O", 0.3446, 0.6345, 0.7654], ["O", 0.8882, 0.2676, 0.5925], ["Al", 0.3772, 0.8699, 0.9312], ["O", 0.2255, 0.7764, 0.8316], ["O", 0.4197, 0.0185, 0.9129], ["Al", 0.1987, 0.6299, 0.6865], ["O", 0.1894, 0.7628, 0.7153], ["Nb", 0.9081, 0.759, 0.7828], ["O", 0.8543, 0.2091, 0.8041], ["Al", 0.7177, 0.2003, 0.7777], ["O", 0.1725, 0.9229, 0.6588], ["O", 0.5537, 0.7182, 0.4941], ["O", 0.8859, 0.9946, 0.9542], ["O", 0.965, 0.5897, 0.5078], ["O", 0.9537, 0.3362, 0.5126], ["O", 0.3352, 0.2091, 0.8335], ["O", 0.5525, 0.5551, 0.4256], ["O", 0.5616, 0.486, 0.6872], ["O", 0.8464, 0.8569, 0.7445], ["Nb", 0.495, 0.0572, 0.6794], ["Nb", 0.9533, 0.473, 0.7287], ["O", 0.5119, 0.4839, 0.5097], ["O", 0.1626, 0.6839, 0.6409], ["O", 0.9831, 0.2302, 0.9381], ["Nb", 0.3143, 0.1401, 0.8812], ["O", 0.3524, 0.5814, 0.6886], ["O", 0.5958, 0.2459, 0.8059], ["O", 0.6891, 0.3365, 0.7492], ["O", 0.0919, 0.522, 0.7031], ["Al", 0.0723, 0.3299, 0.9086], ["O", 0.9413, 0.102, 0.6581], ["Al", 0.5405, 0.3338, 0.5271], ["O", 0.5485, 0.2255, 0.4916], ["O", 0.6106, 0.5245, 0.6092], ["O", 0.7602, 0.4998, 0.4786], ["O", 0.496, 0.2074, 0.8831], ["Nb", 0.9242, 0.4427, 0.4645], ["Nb", 0.0448, 0.2774, 0.5528], ["O", 0.3575, 0.4701, 0.6177], ["O", 0.6804, 0.3454, 0.5514], ["Nb", 0.9079, 0.1193, 0.7115], ["Al", 0.7197, 0.9227, 0.5454], ["Nb", 0.9075, 0.357, 0.8212], ["Al", 0.9041, 0.101, 0.9178], ["O", 0.1668, 0.6232, 0.402], ["O", 0.7373, 0.7317, 0.4332], ["O", 0.779, 0.0225, 0.5815], ["Al", 0.6184, 0.4207, 0.7961], ["O", 0.1517, 0.0902, 0.9761], ["O", 0.9836, 0.9114, 0.6114], ["O", 0.7581, 0.5321, 0.9515], ["O", 0.2026, 0.2748, 0.5344], ["O", 0.6893, 0.3303, 0.6365], ["Al", 0.6111, 0.7104, 0.798], ["O", 0.5024, 0.767, 0.9394], ["O", 0.2146, 0.2511, 0.9044], ["O", 0.504, 0.0113, 0.4401], ["O", 0.1208, 0.4256, 0.46], ["O", 0.7623, 0.0722, 0.7511], ["O", 0.5244, 0.2216, 0.6846], ["Al", 0.4606, 0.5711, 0.8611], ["Nb", 0.1094, 0.8689, 0.8636], ["Nb", 0.1969, 0.9388, 0.7118], ["O", 0.9782, 0.9668, 0.8936], ["O", 0.7608, 0.4408, 0.821], ["O", 0.2455, 0.9143, 0.765], ["Nb", 0.4845, 0.5553, 0.6407], ["O", 0.112, 0.1158, 0.4072], ["O", 0.9972, 0.8613, 0.8187], ["Nb", 0.1883, 0.6283, 0.9164], ["O", 0.5979, 0.8368, 0.7691], ["O", 0.903, 0.9033, 0.4083], ["O", 0.0678, 0.7277, 0.5707], ["O", 0.2055, 0.0166, 0.8644], ["Nb", 0.6202, 0.0938, 0.4667], ["O", 0.3594, 0.8396, 0.4067], ["O", 0.2848, 0.5216, 0.5399], ["O", 0.347, 0.4217, 0.414], ["O", 0.0326, 0.7347, 0.8887], ["O", 0.576, 0.2272, 0.9603], ["O", 0.8276, 0.433, 0.692], ["O", 0.0496, 0.0172, 0.7238], ["O", 0.7033, 0.9979, 0.5025], ["O", 0.4289, 0.3064, 0.5616], ["Nb", 0.238, 0.5214, 0.4397], ["O", 0.0917, 0.4859, 0.9166], ["Nb", 0.4517, 0.8487, 0.597], ["O", 0.2554, 0.6057, 0.9624], ["Nb", 0.6533, 0.6224, 0.4603], ["O", 0.7143, 0.1527, 0.4284], ["O", 0.0395, 0.1066, 0.5678], ["O", 0.7539, 0.1358, 0.9023], ["Nb", 0.1373, 0.8241, 0.6133], ["O", 0.7739, 0.7613, 0.9113], ["O", 0.6398, 0.9863, 0.9559], ["O", 0.8084, 0.7872, 0.5433], ["O", 0.073, 0.6781, 0.7776], ["O", 0.879, 0.6103, 0.7451], ["Al", 0.48, 0.2764, 0.8386], ["Nb", 0.5969, 0.1133, 0.9244], ["O", 0.3532, 0.8839, 0.9806], ["Nb", 0.9194, 0.0717, 0.6049], ["O", 0.952, 0.5656, 0.4299], ["Nb", 0.9174, 0.829, 0.9312], ["O", 0.574, 0.8953, 0.5654], ["O", 0.3723, 0.3762, 0.9789], ["O", 0.9966, 0.4197, 0.7798], ["O", 0.4955, 0.436, 0.8322], ["Nb", 0.682, 0.3342, 0.6921], ["O", 0.0398, 0.7345, 0.9574], ["Nb", 0.9235, 0.6628, 0.5508], ["O", 0.51, 0.6921, 0.8341], ["O", 0.5907, 0.564, 0.7698]]}, "definitions": "The barrier for holes is the channel's valence edge less the insulator's, and that for electrons is the insulator's conduction edge less the channel's. By our own rule, the glass's valence edge passes over one filled level for every 20 anions, which in oxides usually puts it 0.2 to 0.7 eV under the highest, and with nitrogen can put it further. Its conduction edge passes over up to as many empty levels that are spread over fewer than ten atoms.", "run_times": ["r²SCAN and HSE06 on the channel's crystal in our DFT code (8 atoms): 15 s on 16 vCPUs (AMD EPYC).", "melt, quench and vibrations of the glass with PET-MAD, 6 runs (96 atoms): 1,932 to 2,363 s each on 4 vCPUs (AMD EPYC).", "r²SCAN relaxation of the glass in our DFT code, 6 runs (96 atoms): 235 to 810 s each on 16 vCPUs (AMD EPYC, Intel Xeon).", "levels of the glass in our DFT code, once with HSE06 and twice with dielectric-dependent PBE0, 6 runs (96 atoms): 204 to 432 s each on 16 vCPUs (AMD EPYC, Intel Xeon).", "melt and quench of the insulator on the channel with PET-MAD, 10 runs (228 atoms): 553 to 1,357 s each on 16 vCPUs (AMD EPYC, Intel Xeon).", "r²SCAN relaxation of the stack in our DFT code, 10 runs (228 atoms): 189 to 453 s each on 16 vCPUs (AMD EPYC, Intel Xeon)."]}